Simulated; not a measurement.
{"step": "Hf(MeCp)(NH2)* + H* → Hf(NH2)* + MeCpH*", "abbreviations": {"MeCpH": "1-methylcyclopentadiene, C6H8", "MeCp": "methylcyclopentadienyl, C6H7"}, "face": "HfN(100)", "about": "Part of a network of reactions for the thermal atomic layer deposition of HfN on itself. The slab was cut from the crystal at rev-vdW-DF2's lattice (a = 4.529 Å), and is 6.9 Å thick, with its lowest 50% of atoms held and Hf and N outermost. In rev-vdW-DF2 it had the lowest surface energy of 6 endings with the film's own formula, of 6 low-index faces that aren't polar, each in its smallest cell. In rev-vdW-DF2's tests of this slab with Cl, CO and an adatom, a finer k-mesh than the energies' moved an energy of adsorption by up to 0.02 eV (1.1%), a wider cell (where the site was the same) by 0.01 eV (0.6%), and more held layers by 0.07 eV (3.0%), where the percentages are of those energies' mean size. Its low work function can bring the program's warning of density in the vacuum, but 7.5 Å more vacuum moved the energies of NH₃, NH₂ and Br by at most 0.001 eV (0.1% of their binding). Vibrations are taken on a rigid slab, so by the reduced mass the stretch of a bond to one of its N, other than H's, can be a quarter or more too low.", "method": "Plane-wave PAW DFT in our DFT code. rev-vdW-DF2 made the structures and vibrations, from starts that learned potentials proposed, and r²SCAN+rVV10, optB88-vdW and RPBE are single points on those structures. optB88-vdW is close kin to rev-vdW-DF2, so their agreement shows little, and RPBE has no dispersion, so it binds large fragments too weakly. A star marks what is adsorbed. Each fragment is alone in its cell on a clean face, where a film that grows is crowded and rough. Energies are electronic, with no zero-point energy unless they say so. The slab is Hf40N40, with its lowest 40 atoms held, in a cell of 1.03 nm² by 27.5 Å, with a dipole correction. Its k-mesh is 2×2 shifted for structures and 3×3 for energies, which are extrapolated from a Gaussian smearing of 0.2 eV. Each energy had a search for lower electronic states. rev-vdW-DF2's also tested for a magnet, and the other methods have spin only where it found one. Wavenumbers are with the slab held still, so by the reduced mass the stretch of a bond to one of its atoms is too low, by up to about half where that atom is much the lighter. Reactants and products are each at their lowest found, and apart, from runs that aren't among those timed here. Atoms count as bonded within 1.22 times the sum of their covalent radii plus 0.1 Å, and hollows of different stacking aren't told apart.", "search": "The learned potential PET-MAD began 64 scans, and refined the lowest. Another learned potential climbed from 32 copies of the lowest tops. DFT tried 3 of the lowest paths, and a lower one may exist. Moves between sites and conformers are taken to be faster than the step. One calculator jumped between all these structures, which is the likely cause of any warning on its trajectory's energy.", "known_errors": ["Against 15 barriers of small molecules on Ru, Rh, Ir and NiAl, derived from measurements (three are those of functionals that match molecular beams, one of them RPBE), the mean absolute error was 0.41 eV (46% of the mean size) in rev-vdW-DF2, 0.50 (55%) in r²SCAN+rVV10, 0.35 (39%) in optB88-vdW and 0.16 (18%) in RPBE. On average rev-vdW-DF2 put the 7 from the gas 0.56 eV (77%) too low, the 5 splittings on the surface 0.29 eV (31%) too low and the 3 recombinations 0.28 eV (22%) too high. In rev-vdW-DF2, 29 differences between them of over 0.2 eV (0.87 on average) were 58% off, and 86% had the right sign. So rev-vdW-DF2 missed our pass mark (0.2 eV and 25%, with differences under 50% off and 85% right in sign). RPBE met it. Trends between faces are barely tested. No measured case had a halogen, a precursor or a large ligand, or was on Mo or a silicide.", "In all 26 whole reactions that were checked against tabulated enthalpies (of metal halides, carbonyls and RuO₄), all four methods put the way from the gaseous precursor to the film too far uphill, by a mean 1.6 to 1.9 eV a molecule (47% to 57% of the mean size). Their spread doesn't show this error, and how it's shared among the steps is unknown.", "A random 162 steps were searched again on PET-MAD alone, about three times as hard and from another seed. In rev-vdW-DF2 its top was over 0.1 eV lower (about 14% of a typical barrier) in 24, and that much higher in 11. Only 10 of the lower ones were converged saddles that lead to the products, and those were at most 0.5 eV lower.", "As a test of the program alone, VASP made r²SCAN+rVV10 single points on the same structures for 1099 steps of smaller fragments without spin. Its barriers differed from our DFT code's by a mean 0.004 eV (0.6% of their mean size), and by at most 0.03."], "outcome": "On the lowest proposed path DFT couldn't converge this step's saddle, so the barrier is only an estimate, which may be too high or too low. The top is no stationary point: DFT relaxed it with its reacting coordinates held where PET-MAD's path was highest, and with springs on any other bond within the adsorbate that was about to part. Its distances from the slab were held too, as a first relaxation slid away from that point or was otherwise unsound. ", "reaction_energy_eV": {"rev-vdW-DF2": 1.99, "r²SCAN+rVV10": 1.95, "optB88-vdW": 1.9, "RPBE": 2.32, "range": "0.42 eV, 21% of their mean size (0.09 eV without RPBE)", "signs": "agree"}, "in_rev-vdW-DF2": {"apart": {"Hf(MeCp)(NH2)*": "Hf to 4 Hf and 1 N; C to 1 Hf; N to 1 Hf", "H*": "H to 1 Hf", "Hf(NH2)*": "Hf to 4 Hf and 1 N; N to 1 Hf", "MeCpH*": "C to 1 Hf (×4); H to 1 Hf"}, "at_the_top": {"bonds_to_the_slab_Å": {"Hf1–N(s)": [2.08], "Hf1–Hf(s)": [3.05, 3.13, 3.13, 3.17], "N15–Hf(s)": [2.29]}, "own_bonds_Å": {"C2–C6": 1.49, "C6–C7": 1.36, "C7–C9": 1.46, "C9–C11": 1.36, "C6–C13": 1.5, "C11–C13": 1.5, "Hf1–N15": 2.13}, "bader_charge_e": -0.11, "bader_charges_e": {"Hf1": 0.78, "C2": 0.03, "C6": -0.03, "C7": -0.06, "C9": -0.05, "C11": -0.11, "C13": 0.01, "N15": -1.35}, "work_function_eV": {"clean": 2.87, "with_it": 2.68}, "d_band_centre_of_the_bonded_atoms_when_clean_eV": 1.44, "largest_move_of_a_slab_atom_Å": 0.13, "wavenumbers_cm-1": "49i 30 36 61 64 72 79 97 136 146 171 227 318 321 326 471 481 501 601 603 620 668 783 799 853 859 884 897 956 987 1004 1022 1056 1141 1208 1262 1303 1324 1360 1419 1428 1449 1465 1576 2733 2882 2904 2945 2950 3007 3091 3109 3268 3354"}}, "run_times": ["a search for a fragment's poses with the learned potential PET-MAD (97 atoms): 577 s on 16 vCPUs (Intel Xeon).", "a search for a step's saddles with the learned potential PET-MAD (98 atoms): 4,634 s on 16 vCPUs (Intel Xeon).", "rev-vdW-DF2 search for a saddle and its ends in our DFT code, with the learned potential PET-MAD choosing the steps (98 atoms): 18,376 s on 16 vCPUs (AMD EPYC).", "rev-vdW-DF2 relaxation of a slab in our DFT code (80 atoms): 41 s on 16 vCPUs (AMD EPYC).", "rev-vdW-DF2 single point on a slab in our DFT code, with a search for lower electronic states, 3 runs (80 to 98 atoms): 36 to 812 s each on 16 vCPUs (AMD EPYC).", "r²SCAN+rVV10 single point on a slab in our DFT code, with a search for lower electronic states, 2 runs (80 to 98 atoms): 287 to 328 s each on 16 vCPUs (AMD EPYC, Intel Xeon).", "optB88-vdW single point on a slab in our DFT code, with a search for lower electronic states, 2 runs (80 to 98 atoms): 99 to 191 s each on 16 vCPUs (Intel Xeon).", "RPBE single point on a slab in our DFT code, with a search for lower electronic states, 2 runs (80 to 98 atoms): 90 to 116 s each on 16 vCPUs (AMD EPYC, Intel Xeon).", "searches for saddles and their ends with a learned potential, and not DFT (98 atoms): 31 s on one shared H100.", "rev-vdW-DF2 relaxation of a held top in our DFT code, with the learned potential PET-MAD choosing the steps (98 atoms): 512 s on 16 vCPUs (AMD EPYC).", "rev-vdW-DF2 force constants of an adsorbate by finite differences in our DFT code, 3 runs (98 atoms): 1,624 to 3,367 s each on 16 vCPUs (AMD EPYC, Intel Xeon)."]}